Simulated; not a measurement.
{"step": "Ta((CH3)3CN)* → Ta(CH3C(CH2)(CH3)N)* + H*", "face": "TaSi₂(10-12)", "about": "Part of a network of reactions for the thermal atomic layer deposition of TaSi2 on itself. The slab was cut from the crystal at rev-vdW-DF2's lattice (a = 4.800, c = 6.586 Å), and is 7.6 Å thick, with its lowest 52% of atoms held and Si outermost. In rev-vdW-DF2 it had the lowest surface energy of 24 endings of 6 low-index faces that aren't polar, each in its smallest cell, at chemical potentials midway between those of the film's equilibria with its two neighbouring solids. In rev-vdW-DF2's tests of this slab with Cl, CO and an adatom, a finer k-mesh than the energies' moved an energy of adsorption by up to 0.009 eV (0.6%), a wider cell (where the site was the same) by 0.01 eV (0.7%), and more held layers by 0.06 eV (3.8%), where the percentages are of those energies' mean size.", "method": "Plane-wave PAW DFT in our DFT code. rev-vdW-DF2 made the structures and vibrations, from starts that learned potentials proposed, and r²SCAN+rVV10, optB88-vdW and RPBE are single points on those structures. optB88-vdW is close kin to rev-vdW-DF2, so their agreement shows little, and RPBE has no dispersion, so it binds large fragments too weakly. A star marks what is adsorbed. Each fragment is alone in its cell on a clean face, where a film that grows is crowded and rough. Energies are electronic, with no zero-point energy unless they say so. The slab is Ta27Si60, with its lowest 45 atoms held, in a cell of 1.53 nm² by 25 Å, with a dipole correction. Its k-mesh is 2×2 shifted for structures and 3×3 shifted for energies, which are extrapolated from a Gaussian smearing of 0.2 eV. Each energy had a search for lower electronic states. rev-vdW-DF2's also tested for a magnet, and the other methods have spin only where it found one. Wavenumbers are with the slab held still, so by the reduced mass the stretch of a bond to one of its atoms is too low, by up to about half where that atom is much the lighter. Reactants and products are each at their lowest found, and apart, from runs that aren't among those timed here. Atoms count as bonded within 1.22 times the sum of their covalent radii plus 0.1 Å, and hollows of different stacking aren't told apart.", "search": "The learned potential PET-MAD began 18 scans and 40 guesses with the bonds half made, and refined the lowest, which it also tried at 24 other places. Another learned potential climbed from 32 copies of the lowest tops. DFT tried 2 of the lowest paths, and a lower one may exist. Moves between sites and conformers are taken to be faster than the step. One calculator jumped between all these structures, which is the likely cause of any warning on its trajectory's energy.", "known_errors": ["Against 15 barriers of small molecules on Ru, Rh, Ir and NiAl, derived from measurements (three are those of functionals that match molecular beams, one of them RPBE), the mean absolute error was 0.41 eV (46% of the mean size) in rev-vdW-DF2, 0.50 (55%) in r²SCAN+rVV10, 0.35 (39%) in optB88-vdW and 0.16 (18%) in RPBE. On average rev-vdW-DF2 put the 7 from the gas 0.56 eV (77%) too low, the 5 splittings on the surface 0.29 eV (31%) too low and the 3 recombinations 0.28 eV (22%) too high. In rev-vdW-DF2, 29 differences between them of over 0.2 eV (0.87 on average) were 58% off, and 86% had the right sign. So rev-vdW-DF2 missed our pass mark (0.2 eV and 25%, with differences under 50% off and 85% right in sign). RPBE met it. Trends between faces are barely tested. No measured case had a halogen, a precursor or a large ligand, or was on Mo or a silicide.", "In all 26 whole reactions that were checked against tabulated enthalpies (of metal halides, carbonyls and RuO₄), all four methods put the way from the gaseous precursor to the film too far uphill, by a mean 1.6 to 1.9 eV a molecule (47% to 57% of the mean size). Their spread doesn't show this error, and how it's shared among the steps is unknown.", "A random 162 steps were searched again on PET-MAD alone, about three times as hard and from another seed. In rev-vdW-DF2 its top was over 0.1 eV lower (about 14% of a typical barrier) in 24, and that much higher in 11. Only 10 of the lower ones were converged saddles that lead to the products, and those were at most 0.5 eV lower.", "As a test of the program alone, VASP made r²SCAN+rVV10 single points on the same structures for 1099 steps of smaller fragments without spin. Its barriers differed from our DFT code's by a mean 0.004 eV (0.6% of their mean size), and by at most 0.03."], "outcome": "The top is a saddle that was converged on DFT's forces, with a negative curvature along its mode. DFT relaxations from its two sides gave the structures before and after it. Those could stop at 0.05 eV/Å, so either may be a shelf and no true minimum.", "top_above_the_reactants_eV": {"rev-vdW-DF2": 0.98, "r²SCAN+rVV10": 1.06, "optB88-vdW": 1.02, "RPBE": 1.0, "range": "0.08 eV, 8% of their mean size (0.08 eV without RPBE)"}, "reaction_energy_eV": {"rev-vdW-DF2": -0.03, "r²SCAN+rVV10": -0.05, "optB88-vdW": -0.02, "RPBE": -0.02, "range": "0.03 eV, of values near zero (0.03 eV without RPBE)", "signs": "too near zero to tell"}, "rates": {"about": "By transition-state theory, at kT/h over the highest in free energy of the top and the two sides, with no tunnelling, diffusion or count of equivalent paths. Where two fragments meet, a constant is per site, and is to be multiplied by both coverages. The adsorbate's atoms vibrate harmonically on a rigid slab, with imaginary modes and those under 50 cm⁻¹ raised to that, which understates the entropy of what is loosely bound.", "°C": [200, 300, 400], "forward": {"rev-vdW-DF2_zero_point_change_to_the_top_eV": -0.18, "rev-vdW-DF2_prefactor_over_the_top_at_300_°C_per_s": "6.0e+12", "log10_rate_constant_per_s": {"rev-vdW-DF2": [4.2, 5.8, 6.9], "r²SCAN+rVV10": [3.3, 5.0, 6.2], "optB88-vdW": [3.7, 5.4, 6.5], "RPBE": [4.0, 5.6, 6.7], "range": [0.9, 0.8, 0.7], "range_without_RPBE": [0.9, 0.8, 0.7]}}, "backward": {"rev-vdW-DF2_zero_point_change_to_the_top_eV": -0.03, "rev-vdW-DF2_prefactor_over_the_top_at_300_°C_per_s": "7.0e+12", "log10_rate_constant_per_s": {"rev-vdW-DF2": [2.4, 4.3, 5.6], "r²SCAN+rVV10": [1.2, 3.3, 4.7], "optB88-vdW": [2.0, 3.9, 5.3], "RPBE": [2.3, 4.1, 5.5], "range": [1.2, 1.0, 0.9], "range_without_RPBE": [1.2, 1.0, 0.9]}}}, "in_rev-vdW-DF2": {"apart": {"Ta((CH3)3CN)*": "Ta to 4 Si and 2 Ta; N to 1 Si and 1 Ta", "Ta(CH3C(CH2)(CH3)N)*": "Ta to 4 Si and 2 Ta; N to 1 Si and 1 Ta", "H*": "H to 1 Si and 1 Ta"}, "along_the_path": {"before": {"eV_against_the_top_on_the_structures_mesh": -0.97, "parting_C2–H5_Å": 1.12, "bonded": "Ta to 4 Si and 2 Ta; N to 1 Si and 1 Ta"}, "top": {"eV_against_the_top_on_the_structures_mesh": 0.0, "parting_C2–H5_Å": 1.72, "bonded": "Ta to 4 Si and 2 Ta; N to 1 Si and 1 Ta"}, "after": {"eV_against_the_top_on_the_structures_mesh": -0.49, "parting_C2–H5_Å": 2.76, "bonded": "Ta to 4 Si and 2 Ta; H to 1 Si; N to 1 Si and 1 Ta"}}, "at_the_top": {"bonds_to_the_slab_Å": {"Ta1–Si(s)": [2.48, 2.51, 2.66, 2.79], "Ta1–Ta(s)": [3.06, 3.12], "N15–Si(s)": [1.75], "N15–Ta(s)": [2.3]}, "own_bonds_Å": {"Ta1–C2": 2.28, "Ta1–H5": 1.85, "C2–C6": 1.54, "C6–C7": 1.52, "C6–C11": 1.53, "Ta1–N15": 2.15, "C6–N15": 1.51}, "bader_charge_e": -0.5, "bader_charges_e": {"Ta1": 1.16, "C2": -0.29, "C6": 0.33, "C7": 0.02, "C11": 0.02, "N15": -1.61}, "work_function_eV": {"clean": 4.94, "with_it": 4.1}, "d_band_centre_of_the_bonded_atoms_when_clean_eV": 0.62, "largest_move_of_a_slab_atom_Å": 0.3, "wavenumbers_cm-1": "949i 54 94 100 122 138 157 213 236 279 307 342 386 398 465 486 511 633 691 800 887 907 931 945 998 1013 1120 1186 1212 1346 1362 1378 1418 1427 1442 1443 1647 2812 2924 2931 2992 3001 3006 3013 3049", "structure_Å": "Ta1 0.00 0.00 0.85; C2 -0.73 -0.46 2.96; H3 -1.20 0.08 3.78; H4 0.35 -0.62 3.21; H5 -1.31 0.77 1.90; C6 -1.44 -1.76 2.54; C7 -2.92 -1.71 2.91; H8 -3.41 -0.83 2.48; H9 -3.01 -1.67 4.01; H10 -3.44 -2.61 2.55; C11 -0.77 -3.00 3.14; H12 -1.28 -3.91 2.80; H13 -0.82 -2.97 4.24; H14 0.29 -3.06 2.84; N15 -1.22 -1.76 1.04; Si(s) -0.09 -0.01 -1.66; Ta(s) -2.48 -0.93 -0.69; Ta(s) 0.68 2.57 -0.78; Si(s) 1.76 -1.56 -0.65; Si(s) 2.41 0.79 0.03; Si(s) -1.75 1.62 0.15; Si(s) -1.00 -3.06 -0.12"}}, "run_times": ["a search for a fragment's poses with the learned potential PET-MAD (102 atoms): 1,146 s on 16 vCPUs (Intel Xeon).", "a search for a step's saddles with the learned potential PET-MAD (102 atoms): 1,576 s on 16 vCPUs (Intel Xeon).", "rev-vdW-DF2 search for a saddle and its ends in our DFT code, with the learned potential PET-MAD choosing the steps (102 atoms): 777 s on 16 vCPUs (AMD EPYC).", "rev-vdW-DF2 relaxation of a slab in our DFT code (87 atoms): 36 s on 16 vCPUs (AMD EPYC).", "rev-vdW-DF2 single point on a slab in our DFT code, with a search for lower electronic states, 3 runs (87 to 102 atoms): 24 to 328 s each on 16 vCPUs (AMD EPYC).", "r²SCAN+rVV10 single point on a slab in our DFT code, with a search for lower electronic states, 2 runs (87 to 102 atoms): 135 to 317 s each on 16 vCPUs (AMD EPYC, Intel Xeon).", "optB88-vdW single point on a slab in our DFT code, with a search for lower electronic states, 2 runs (87 to 102 atoms): 43 to 79 s each on 16 vCPUs (AMD EPYC).", "RPBE single point on a slab in our DFT code, with a search for lower electronic states, 2 runs (87 to 102 atoms): 48 to 58 s each on 16 vCPUs (AMD EPYC).", "searches for saddles and their ends with a learned potential, and not DFT (102 atoms): 8 s on one shared H100.", "rev-vdW-DF2 force constants of an adsorbate by finite differences in our DFT code, 3 runs (102 atoms): 660 to 1,624 s each on 16 vCPUs (AMD EPYC, Intel Xeon)."]}